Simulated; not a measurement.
{"formula": "C14H15ClN2", "space_group": "P2_1", "property": "effective masses", "method": {"name": "r²SCAN+rVV10 without spin–orbit coupling or phonons, as the bare bands' conductivity masses, averaged over each edge's carriers at 300 K", "program": "The DFT code and BoltzTraP2 26.3.1"}, "notes": ["A carrier's mass is the harmonic mean over directions.", "The distance to the next band is the least at one k-point, among the states within 0.1 eV of the edge.", "A density-of-states mass gives the effective density of states at 300 K, and can lie under the conductivity mass where a band isn't parabolic.", "Values are capped at 50 mₑ. A heavier mass is only rough, and the interpolation's noise can make it far too light.", "Coordinates of k are in the reciprocal axes of the conventional cell.", "The remaining notes are on the crystal's structure and ground state.", "In a crystal of molecules, the gap in r²SCAN+rVV10 was typically 35 to 45% narrower than by G₀W₀ in our tests."], "structure": {"cell": {"a": 7.093, "b": 6.854, "c": 12.884, "beta": 96.84}, "sites": [["C", "2a", 0.0204, 0, 0.2289], ["C", "2a", 0.0236, 0.7803, 0.8852], ["C", "2a", 0.0703, 0.189, 0.2015], ["C", "2a", 0.0916, 0.1872, 0.442], ["C", "2a", 0.1237, 0.3979, 0.83], ["C", "2a", 0.1702, 0.6779, 0.9432], ["C", "2a", 0.2192, 0.1117, 0.3693], ["C", "2a", 0.2199, 0.4897, 0.9172], ["C", "2a", 0.2296, 0.4717, 0.3087], ["C", "2a", 0.237, 0.2574, 0.2771], ["C", "2a", 0.4039, 0.5312, 0.3832], ["C", "2a", 0.4003, 0.7806, 0.6978], ["C", "2a", 0.4241, 0.2144, 0.2311], ["C", "2a", 0.4149, 0.9943, 0.667], ["H", "2a", 0.0122, 0.4268, 0.0922], ["H", "2a", 0.0834, 0.8401, 0.3655], ["H", "2a", 0.0987, 0.5004, 0.3433], ["H", "2a", 0.1618, 0.251, 0.8092], ["H", "2a", 0.2244, 0.5608, 0.2378], ["H", "2a", 0.2747, 0.7565, 0.7375], ["H", "2a", 0.2889, 0.037, 0.6146], ["H", "2a", 0.3349, 0.4157, 0.9641], ["H", "2a", 0.3563, 0.0807, 0.4144], ["H", "2a", 0.3797, 0.6909, 0.6269], ["H", "2a", 0.3922, 0.685, 0.4041], ["H", "2a", 0.417, 0.2915, 0.1561], ["H", "2a", 0.4077, 0.4479, 0.4563], ["H", "2a", 0.4322, 0.0586, 0.2137], ["H", "2a", 0.4187, 0.086, 0.7371], ["N", "2a", -0.0135, 0.2382, 0.4982], ["N", "2a", 0.1369, 0.937, 0.317], ["Cl", "2a", 0.2971, 0.7911, 0.051]], "relaxed_in": "r²SCAN+rVV10", "starting_structure": "a measured one from the Crystallography Open Database"}, "values": {"electron_mass_mₑ": 11, "electron_masses_by_direction_mₑ": {"along b": 4.4, "along c": 28, "normal to the bc plane": "over 50"}, "electron_density_of_states_mass_mₑ": 13, "effective_density_of_conduction_states_at_300_K_per_cm3": 1.2e+21, "conduction_bottom_at": "near k = (0.02, 0.32, −0.01)", "distance_to_the_next_conduction_band_eV": 0.0, "hole_mass_mₑ": 8.1, "hole_masses_by_direction_mₑ": {"along a": 3.8, "along b": 9.9, "normal to the ab plane": "over 50"}, "hole_density_of_states_mass_mₑ": 6.0, "effective_density_of_valence_states_at_300_K_per_cm3": 3.7e+20, "valence_top_at": "zone-boundary point k = (0.5, 0, −0.5)", "distance_to_the_next_valence_band_eV": 0.0}, "ground_state": {"method": "r²SCAN+rVV10", "program": "dft", "energy_above_hull_meV_per_atom": 207, "magnetic_order": "none"}, "notes_on_the_results": {"notes": ["Electrons, whose edge lies at a point near k = (0.02, 0.32, −0.01): 4.37 mₑ along b, 27.8 along c and 140 normal to the bc plane, with a harmonic mean of 11.0. Their density-of-states mass, with all bands and valleys, is 13.4 mₑ. At the edge's own wavevector, the next band lies 0.18 eV higher. Among the states within 0.1 eV of the edge, that vertical distance falls to zero.", "Holes, whose edge lies at the zone-boundary point k = (0.5, 0, −0.5): 3.75 mₑ along a, 9.95 along b and 410 normal to the ab plane, with a harmonic mean of 8.12. Their density-of-states mass, with all bands and valleys, is 6.03 mₑ. At the edge's own wavevector, the next band lies 0.14 eV lower. Among the states within 0.1 eV of the edge, that vertical distance falls to zero.", "The remaining notes are on the crystal's structure and ground state.", "Its volume ends 6% smaller than in the measured structure from which it began. The calculation leaves out thermal and zero-point expansion."], "on_the_method": {"known_error": "We have no test on crystals of molecules or on bands as narrow as its electrons' and holes', whose masses depend strongly on the functional, and whose real carriers often hop as small polarons."}}, "run_times": {"this_property": ["r²SCAN+rVV10 single point with band energies, 7 runs (64 atoms, 18 k-points): from 18 s (bands at 1 k-point) to 3.3 min (bands at 320 k-points) on 16 vCPUs (Intel Xeon), summing to 14 min.", "BoltzTraP2, band interpolation and Boltzmann transport (64 atoms, 6 bands, 692 irreducible k-points): 16 s on 4 vCPUs (AMD EPYC).", "Together these used 3.7 vCPU-hours."]}}